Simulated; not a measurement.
{"material": "amorphous P₂O₅ on SiGe", "family": "amorphous insulators on silicon, germanium and other cubic channels", "design": {"channel": "SiGe", "host": "P", "guest": null, "share": 0.4, "nitrogen": 0}, "what": "band alignment of amorphous P₂O₅ and SiGe(001), as the mean of 10 stacks", "method": "A stack is periodic, with two abrupt interfaces on SiGe(001), and has no native oxide, interlayer, hydrogen or fixed charge. The insulator has just enough extra anions to take the electrons of the faces' cut bonds. The channel is an unstrained, ordered cell of eight atoms, and not a random alloy. The insulator was melted and quenched between the faces by the learned potential PET-MAD, with every mass set to 25 u, under restraints that keep the channel whole, its back bonds free of anions, the anions apart and the film unpolarised. Then r²SCAN relaxed it for up to about eight steps at one k-point, with the channel's inner planes held, and lined up the two sides by the potentials at their atoms. The insulator's edges are medians over 6 cells of the glass alone, which PET-MAD quenched and r²SCAN relaxed. They are from PBE0 with 1/ε∞ of exact exchange, in one snapshot of PET-MAD's zero-point and 300 K vibrations. The channel's edges are HSE06's at r²SCAN's lattice, with the valence edge raised as spin–orbit coupling raises r²SCAN's. The code is our DFT code, but for the channel's lattice and spin–orbit shift and the glass's ε∞, which are VASP's. The optical permittivity is from r²SCAN in VASP.", "check_against_measurements": {"summary": "This method failed its check, against internal photoemission from one group on 12 channels and photoemission from seven groups on silicon. Between channels, a change in the insulator's conduction edge over the channel's valence edge was 0.68 eV off (root mean square), where 0.5 was allowed and predicting no change gives 0.70. A change of insulator was 0.69 eV off for electrons, against 0.64, and 0.87 for holes, against 0.92. Without silica, both were about twice as far off as predicting no change. Against internal photoemission, the conduction edges of insulators other than silica lay 0.5 eV too low on silicon, on average, and 0.5 eV too high on germanium. Barriers for holes were 0.7 eV too high on average, and Al₂O₃'s and HfO₂'s on silicon 0.9 to 2.3 eV too high. Nine of the alloy channels weren't compared, SiGe among them. The channel's gap, which the barrier for electrons subtracts, is unchecked, as are the density, the permittivity and the bonds.", "properties": {}}, "caveats": ["The potential feels no long-range field, and it sets where the ions near the interface end up, and so the interface's dipole. Melting eight pairs again in r²SCAN moved their mean barriers by up to 0.7 eV, and the standard errors leave that out.", "A stack has a gap if r²SCAN gives it over 0.3 eV at its one k-point. The others are averaged in, and the mean is unsound if they are the majority.", "By our own rule, a cell is partly crystallised if its cations' strongest Bragg peak is over half a perfect crystal's. Glassy ones have 0.15 to 0.4 of it, and some lie between.", "The hybrid's gaps of these glasses can miss those of real films by about 2 eV either way. Silica's is 9.9 eV against a measured 8.9 (Afanas'ev and Stesmans, 2000)."], "percent_of_stacks_with_a_gap": 50.0, "channel_gap_ev": 0.881, "values": {"electron_barrier_ev": 3.925, "hole_barrier_ev": 4.102, "insulator_gap_ev": 8.908, "density_g_cm3": 1.923, "optical_permittivity": 1.993}, "standard_errors_of_sampling": {"electron_barrier_ev": 0.404, "hole_barrier_ev": 0.417, "insulator_gap_ev": 0.166, "density_g_cm3": 0.064, "optical_permittivity": 0.037}, "standard_deviation_between_stacks_ev": 1.261, "with_the_glass_edges_from": {"r2scan": {"electron_barrier_ev": 2.788, "hole_barrier_ev": 1.314}, "hse06": {"electron_barrier_ev": 3.067, "hole_barrier_ev": 2.159}, "dielectric_dependent_pbe0_at_rest": {"electron_barrier_ev": 4.449, "hole_barrier_ev": 4.289}}, "partly_crystallised_but_counted_with_the_rest": {"stacks": "0 of 10", "cells_of_the_glass": "0 of 6"}, "definitions": "The barrier for holes is the channel's valence edge less the insulator's, and that for electrons is the insulator's conduction edge less the channel's. By our own rule, the glass's valence edge passes over one filled level for every 20 anions, which in oxides usually puts it 0.2 to 0.7 eV under the highest, and with nitrogen can put it further. Its conduction edge passes over up to as many empty levels that are spread over fewer than ten atoms.", "run_times": ["r²SCAN and HSE06 on the channel's crystal in our DFT code (8 atoms): 40 s on 16 vCPUs (AMD EPYC).", "melt, quench and vibrations of the glass with PET-MAD, 6 runs (112 atoms): 2,227 to 4,585 s each on 4 vCPUs (AMD EPYC).", "r²SCAN relaxation of the glass in our DFT code, 6 runs (112 atoms): 419 to 1,302 s each on 16 vCPUs (AMD EPYC, Intel Xeon).", "levels of the glass in our DFT code, once with HSE06 and twice with dielectric-dependent PBE0, 6 runs (112 atoms): 231 to 445 s each on 16 vCPUs (AMD EPYC, Intel Xeon).", "melt and quench of the insulator on the channel with PET-MAD, 10 runs (230 atoms): 1,187 to 2,757 s each on 16 vCPUs (AMD EPYC).", "r²SCAN relaxation of the stack in our DFT code, 10 runs (230 atoms): 268 to 618 s each on 16 vCPUs (AMD EPYC, Intel Xeon)."]}